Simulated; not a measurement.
{"formula": "MnBr2Cl", "space_group": "Pnna", "property": "relaxed structure and formation energy", "method": {"name": "r²SCAN+U+rVV10 (U = 1.7 eV on Mn)", "program": "dft", "known_error": "On oxides and halides with a U in our tests, it missed measured formation enthalpies by 0.03 eV per atom and volumes by 2% on average. Its competing phases and elements may have used any of our builds. Put on one zero, their energies agreed within 0.13 meV per atom in nine of ten, but about one magnetic run in fifty ended in another state."}, "notes": ["A learned potential took the relaxation's first steps, and DFT finished it. No distortion of lower symmetry was looked for, except any that an order of spins or orbitals brings, so the crystal may be unstable against one.", "The hull is built from a list of measured and predicted phases of these elements, in the same method. Most of those were relaxed by a learned potential and then loosely by DFT, which in a few left the potential's cell as it was.", "The energies of the metals with a U, and of O₂, F₂ and Cl₂, each have a shift that is fitted to measured formation enthalpies.", "The states at the Fermi level are averaged over about 0.1 eV.", "The formation energy is relative to Mn's fitted energy, solid Br₂ and Cl₂'s fitted energy.", "Our list of phases has no other structure of this formula, so none was compared.", "r²SCAN+U+rVV10 can choose the wrong magnetic order, or give one to a crystal that really has none."], "caution": "Some of these results are doubtful; see the notes after them.", "values": {"formation_energy_eV_per_atom": -0.974, "energy_above_hull_meV_per_atom": 111, "band_gap_eV": 0.0, "states_at_fermi_level_per_eV_per_atom": 0.39, "unenhanced_sommerfeld_coefficient_mJ_per_K2_per_mol_of_atoms": 0.91, "density_g_per_cm3": 4.08, "volume_Å3_per_atom": 25.45, "magnetic_order": "ferromagnetic", "kind_of_order_is_decided_in_this_method": true, "net_moment_μB_per_formula_unit": 4.0, "dimensions_of_bonding": 3, "is_polar": false, "nearest_neighbours_Å": {"Mn–Cl": 2.43, "Mn–Br": 2.47}, "neighbours": {"Mn": "2 Cl at 2.43 Å and 4 Br (2 at 2.47 and 2 at 2.65 Å) [MnCl₂Br₄ octahedron, angles 85 to 95°]", "Br": "2 Mn at 2.47 and 2.65 Å (95° apart)", "Cl": "2 Mn at 2.43 Å (132° apart)"}, "shortest_distances_of_other_pairs_Å": {"Mn–Mn": 3.79}, "lowest_mixture_of_other_formulas": [{"formula": "MnBr2", "space_group": "P-3m1", "share_of_atoms": 0.375, "formation_energy_eV_per_atom": -1.259, "structure_is_from": "the Materials Project"}, {"formula": "MnCl2", "space_group": "R-3m", "share_of_atoms": 0.375, "formation_energy_eV_per_atom": -1.635, "structure_is_from": "the Materials Project"}, {"formula": "Br2", "share_of_atoms": 0.25}], "energy_above_that_mixture_meV_per_atom": 111}, "structure": {"cell": {"a": 6.312, "b": 5.973, "c": 10.803}, "sites": [["Mn", "4c", 0.25, 0, 0.0971], ["Br", "8e", 0.0693, 0.2369, 0.9181], ["Cl", "4d", 0.0943, 0.25, 0.25]], "relaxed_in": "r²SCAN+U+rVV10 (U = 1.7 eV on Mn)", "before_relaxation": {"source": "a calculated one from the Alexandria database", "space_group": "Pnna", "cell": {"a": 6.502, "b": 6.163, "c": 10.765}, "sites": [["Mn", "4c", 0.25, 0, 0.0938], ["Br", "8e", 0.0692, 0.2245, 0.9225], ["Cl", "4d", 0.1255, 0.25, 0.25]]}}, "notes_on_the_results": {"notes": ["Through its 4 Br and 2 Cl, Mn shares edges with 2 Mn, and corners with 2 Mn (Mn–Cl–Mn 132°).", "The relaxed crystal is itself among the listed phases, one from Alexandria.", "Occupations of the d shells' natural orbitals, out of 1 for each spin, with U = 1.7 eV on Mn: Mn, majority 1.00 × 3, 0.96, 0.78 and minority 0.20, 0.14, 0.05 × 2, 0.04.", "The electrons with a U may settle in several states, and this is the lowest that a search found in this cell.", "The crystal comes out as a metal with its U, which suits insulators: a U favours moments, and an order of charges or orbitals that would open a gap can be missed."]}, "run_times": {"relaxation_and_ground_state": ["The learned potential PET-OMat, first guess at the structure, which DFT may not use (16 atoms): 8 s on 4 vCPUs (Intel Xeon).", "r²SCAN+U+rVV10 single point, 13 runs (spin-polarised): from 7 s (16 atoms, 18 k-points, light settings) to 92 s (32 atoms, 24 k-points, light settings) on 4 vCPUs, summing to 7.5 min.", "r²SCAN+U+rVV10 single point, 5 runs (spin-polarised): from 3 s (32 atoms, 24 k-points, light settings) to 5 s (32 atoms, 108 k-points) on one H100 GPU, summing to 20 s.", "r²SCAN+U+rVV10 single point, 3 runs (spin-polarised): from 11 s (32 atoms, 32 k-points, light settings) to 75 s (16 atoms, 216 k-points) on 16 vCPUs, summing to 2.4 min.", "r²SCAN+U+rVV10 search for the lowest filling of the orbitals, 2 runs (16 atoms, 8 k-points, spin-polarised, light settings): 20 to 23 s each on 4 vCPUs (Intel Xeon 6975P-C).", "r²SCAN+U+rVV10 relaxation, 3 runs (spin-polarised): from 20 s (16 atoms, 90 k-points, 6 steps) to 27 s (16 atoms, 100 k-points, 5 steps) on 16 vCPUs (AMD EPYC), summing to 71 s.", "r²SCAN+U+rVV10 relaxation (32 atoms, 60 k-points, spin-polarised, 5 steps): 5 s on one H100 GPU.", "r²SCAN+U+rVV10 single point with band energies, 2 runs (16 atoms, 216 k-points, spin-polarised): 4 s (bands at 5 k-points) and 4 s (bands at 135 k-points) on one H100 GPU.", "Together these used 91 vCPU-minutes and 33 s of an H100."]}}